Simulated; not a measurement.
{"property": "adsorption energy", "adsorbate": "MeOH", "adsorbate_name": "methanol", "adsorbate_formula": "CH4O", "surface": "bare TaC(100)", "series": ["Adsorption of water and the alcohols, ROH, on bare TaC(100), changing the group R", "Adsorption of MeOH on the bare (100) faces of cubic nitrides and carbides, changing the compound"], "definition": "The energy of the slab with one adsorbate, less those of the relaxed clean slab and the free adsorbate, so that a negative one means binding. It has no zero-point, thermal or spin–orbit term.", "method": "Plane-wave PAW DFT, with a dipole correction and Gaussian smearing of 0.2 eV, extrapolated to none. r²SCAN+rVV10 relaxed the slabs at a cutoff of 570 eV with a shifted 3×3 mesh, and their energies are single points with a shifted 4×4 mesh. rev-vdW-DF2, vdW-DF2 and RPBE each relaxed the lowest structure and its references again, with no search of its own (so a looser form may be lower in it) and with the slab scaled to its own lattice, at 510 eV (570 for vdW-DF2). The free adsorbate is in a box, at Γ with 0.01 eV of smearing. The DFT code's cutoffs are the middle of a smooth edge, and its single points have its search for lower electronic states. The slab's runs have no spin.", "slab": "The slab was cut from the bulk crystal, with 4 atomic layers. The lowest 2 are held at the bulk's places. Its cell has 52 Ta and 52 C, and one adsorbate on one side, which is 0.78 per nm².", "search": "The learned potential PET-MAD with D3 and another learned potential proposed poses from 208 starts and 48 further moves. DFT took a few steps in 10 trials, and went on to relax 5. The search was for the whole molecule, and didn't look for its reactions, whose products may lie much lower. Starts were put in contact, so a barrier may lie between the gas and a structure here.", "known_errors": "Against 5 measured energies of small molecules on RuO₂, IrO₂ and TiN, r²SCAN+rVV10 failed our check. It missed them by 0.47 eV on average (41% of their mean), mostly binding too strongly. The other methods' errors in the energies were 31% in rev-vdW-DF2, 17% in vdW-DF2 and 36% in RPBE. Against the RPA on its own structures, on Cu, Ru, Mo and TiN, r²SCAN+rVV10 bound molecules more strongly by 0.42 eV on average (44%, in 38 cases), and atoms and radicals by 0.45 eV (12%, in 17). rev-vdW-DF2 did so by 21% and 13%. In 70 random cases, two searches that were at least as thorough as this one differed by over 0.05 eV in five (by up to 1.2 eV, or about 50%), and in a sixth only one of them found a minimum with the molecule whole. So a lower structure is missed in a few per cent or more. In 25 cases, 1.3 to 2 times the area moved the energy by 0.02 eV on average (1%), and 0.19 at most. On ten metallic faces two more held layers moved CO's and O's energies by 0.06 eV on average (2%), and by 0.13 at most.", "adsorption_energy_eV": {"r²SCAN+rVV10": -1.0, "rev-vdW-DF2": -0.88, "vdW-DF2": -0.76, "RPBE": -0.31}, "agreement": "The 4 functionals agree on the sign. They span 0.69 eV, or 69% of r²SCAN+rVV10's value.", "log10_of_the_desorption_rate_per_s": {"about": "Only an estimate, which takes the binding energy for the barrier. Its prefactor of 1e15 per second is assumed, and could be off by two or three powers of ten. Each 0.1 eV of error in the energy is about another, and r²SCAN+rVV10 mostly binds too strongly, so the true rate is probably higher, and may lie outside the range. A reaction may come first.", "150 °C": {"r²SCAN+rVV10": 3, "range_over_the_functionals": [3, 11]}, "300 °C": {"r²SCAN+rVV10": 6, "range_over_the_functionals": [6, 12]}}, "in_r²SCAN+rVV10": {"geometry": {"about": "A bond here is a distance within 0.4 Å of the sum of two covalent radii, or 0.3 Å with H.", "binding": "Its O is bonded to 1 Ta of the surface.", "bonds_to_the_surface": {"adsorbate O (which had bonds to 1 C and 1 H) to surface Ta (which had 5 C among its neighbours)": {"ang": [2.31], "bond_index_ICOBI": [0.28]}}, "height_of_its_lowest_O_over_the_outermost_C_and_Ta_ang": 2.27, "its_most_changed_bonds_free_and_adsorbed_ang": {"C–O": [[1.42, 1.439]], "O–H": [[0.96, 0.968]], "C–H": [[1.095, 1.091], [1.095, 1.092], [1.088, 1.088]]}, "angles_free_and_adsorbed_deg": {"at its bonded O": [[108.1], [110.1]]}, "largest_move_in_the_slab_but_for_H_ang": {"Ta": 0.06}, "shortest_distance_to_its_periodic_images_ang": 8.58}, "parts_of_the_energy_eV": {"straining_the_slab": 0.07, "straining_the_adsorbate": 0.02, "joining_the_two_in_those_shapes": -1.09}, "rVV10's_term_within_the_whole_eV": -0.23, "bader_charges_e": {"net_on_the_adsorbate's_atoms": 0.0, "at_its_closest_bonds_before_and_after": {"adsorbate O (which had bonds to 1 C and 1 H)": [-1.11, -1.18], "surface Ta (which had 5 C among its neighbours)": [1.98, 2.09]}}, "dipole_of_the_free_adsorbate_debye": 1.6, "work_function_clean_and_covered_eV": [3.62, 3.09], "d_band_centre_of_the_clean_site_from_the_fermi_level_eV": {"Ta": 0.38}, "vibrations": {"about": "Harmonic and unscaled. The slab is fixed. Modes against the surface are rough, and those under 100 cm⁻¹ aren't listed.", "free_per_cm": [3829, 3113, 3035, 2982, 1507, 1494, 1472, 1373, 1172, 1082, 1041, 301], "adsorbed_per_cm": [3694, 3136, 3098, 3014, 1496, 1480, 1453, 1341, 1170, 1079, 1009, 519, 285, 195, 182, 118], "change_of_zero_point_energy_on_adsorption_eV": 0.06}, "structure": {"about": "In Å, from the slab's nearest atom, with z along the outward normal.", "cell_ang": [[11.354, 0.0, 0.0], [0.0, 11.354, 0.0], [0.0, 0.0, 24.0]], "adsorbate": ["C 0.67 0.79 3.17", "O 0.03 -0.16 2.30", "H 0.51 0.49 4.21", "H 1.74 0.85 2.94", "H 0.20 1.74 2.98", "H 0.40 -1.05 2.44"], "nearest_atoms_of_the_slab": ["Ta 0.00 0.00 0.00", "C 0.44 -2.20 0.13", "C 2.20 0.43 0.11", "C -0.43 2.18 0.13", "C -2.19 -0.45 0.10", "Ta 2.63 -1.77 -0.06", "Ta 1.76 2.62 -0.07", "Ta -1.75 -2.64 -0.07", "Ta 4.38 0.86 -0.07", "Ta -2.62 1.74 -0.06"]}}, "as_the_other_functionals_relaxed_it": {"rev-vdW-DF2": {"lattice_longer_by_percent": 0.2, "bond_from_its_O_to_Ta_ang": 2.32}, "vdW-DF2": {"lattice_longer_by_percent": 2.3, "bond_from_its_O_to_Ta_ang": 2.39}, "RPBE": {"lattice_longer_by_percent": 0.9, "bond_from_its_O_to_Ta_ang": 2.45}}, "orbital_levels_from_the_vacuum_eV": {"about": "An empty level within 1.2 eV of the vacuum is left out.", "r²SCAN+rVV10": {"free_adsorbate": {"highest_filled": -6.6}}}, "runs_below": "They are those on the slab with its adsorbate, and any that ran out of memory. The references' had like inputs, and are left out with their warnings. The first steps were stopped after six on purpose, which the DFT code can call a failure.", "run_times": ["run in the DFT code that needed more memory, 13 runs: 156 to 929 s each on 8 vCPUs (AMD EPYC, Intel Xeon).", "relaxations with a learned potential, and not DFT (110 atoms): 30 s on one shared H100.", "search for poses with the learned potential PET-MAD-S 1.6.0 and D3 (110 atoms): 1,045 s on 16 vCPUs (Intel Xeon).", "r²SCAN+rVV10 first steps from several poses in the DFT code, 3 runs (110 atoms): 1,063 to 2,868 s each on 16 vCPUs (AMD EPYC, Intel Xeon).", "r²SCAN+rVV10 relaxation, 4 runs (110 atoms): 901 to 2,044 s each on 16 vCPUs (AMD EPYC, Intel Xeon).", "run in the DFT code that needed more memory, 3 runs: 627 to 3,299 s each on 16 vCPUs (AMD EPYC).", "r²SCAN+rVV10 forces at displaced structures, for vibrations, in the DFT code (110 atoms): 5,574 s on 32 vCPUs (Intel Xeon).", "r²SCAN+rVV10 single point (110 atoms): 1,489 s on 32 vCPUs (Intel Xeon).", "rev-vdW-DF2 relaxation (110 atoms): 411 s on 16 vCPUs (Intel Xeon).", "rev-vdW-DF2 single point (110 atoms): 467 s on 16 vCPUs (Intel Xeon).", "vdW-DF2 relaxation (110 atoms): 559 s on 16 vCPUs (AMD EPYC).", "vdW-DF2 single point (110 atoms): 236 s on 16 vCPUs (AMD EPYC).", "RPBE relaxation (110 atoms): 3,691 s on 8 vCPUs (Intel Xeon).", "RPBE single point (110 atoms): 220 s on 16 vCPUs (Intel Xeon)."]}